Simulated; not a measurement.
{"formula": "CsKLiH3", "space_group": "P2_1/m", "property": "electric field gradients and quadrupole couplings", "method": {"name": "r²SCAN", "program": "dft", "known_error": "In our tests on 74 crystals, 83 quadrupole couplings of various elements lay typically 10% from the measured ones, and within 25% four times in five, though small ones can be far off."}, "notes": ["The gradients are for atoms at rest. Vzz is the tensor's principal value of largest size. A coupling is the size of eQVzz/h, for the isotope's tabulated quadrupole moment Q (Stone, IAEA, INDC(NDS)-0833, 2021). A site's number counts its element's sites in the structure's order.", "Our tests had no ²H.", "The remaining notes are on the crystal's structure and ground state.", "The gap in r²SCAN is typically 20 to 30% too narrow, by our tests."], "caution": "Some of these results are doubtful; see the notes after them.", "structure": {"cell": {"a": 8.467, "b": 3.915, "c": 8.763, "beta": 102.99}, "sites": [["Cs", "2e", 0.2143, 0.25, 0.1841], ["K", "2e", 0.1658, 0.25, 0.6482], ["Li", "2e", 0.6035, 0.25, 0.0768], ["H", "2e", 0.4704, 0.25, 0.8753], ["H", "2e", 0.8242, 0.25, 0.1145], ["H", "2e", 0.834, 0.25, 0.566]], "relaxed_in": "r²SCAN", "starting_structure": "a calculated one from the Alexandria database"}, "values": {"sites": {"Cs": {"Vzz_1e21_V_per_m2": -8.61, "asymmetry": 0.22, "isotope": "133Cs", "quadrupole_coupling_size_MHz": 0.714, "highest_NQR_line_MHz": 0.152}, "K": {"Vzz_1e21_V_per_m2": 1.19, "asymmetry": 0.8, "isotope": "39K", "quadrupole_coupling_size_MHz": 1.73, "highest_NQR_line_MHz": 0.955}, "Li": {"Vzz_1e21_V_per_m2": -0.22, "asymmetry": 0.76, "Vzz_axis": "at 20° to the line to its nearest atom, an H", "isotope": "7Li", "quadrupole_coupling_size_MHz": 0.216, "highest_NQR_line_MHz": 0.118}, "H1": {"Vzz_1e21_V_per_m2": -0.156, "asymmetry": 0.57, "isotope": "2H", "quadrupole_coupling_size_MHz": 0.011, "highest_NQR_line_MHz": 0.01}, "H2": {"Vzz_1e21_V_per_m2": 0.2, "asymmetry": 0.18, "isotope": "2H", "quadrupole_coupling_size_MHz": 0.014, "highest_NQR_line_MHz": 0.011}, "H3": {"Vzz_1e21_V_per_m2": -0.054, "asymmetry": 0.31, "isotope": "2H", "quadrupole_coupling_size_MHz": 0.0037, "highest_NQR_line_MHz": 0.0031}}}, "ground_state": {"method": "r²SCAN", "program": "dft", "energy_above_hull_meV_per_atom": 55, "magnetic_order": "none"}, "notes_on_the_results": {"notes": ["Where the asymmetry is near 1, Vzz's sign and axis say little."]}, "run_times": {"this_property": ["r²SCAN single point with electric field gradients (12 atoms, 150 k-points): 17 s on 4 vCPUs (Intel Xeon)."]}}